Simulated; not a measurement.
{"material": "amorphous SiO₂/largely crystalline HfO₂ with an oxide layer of 75% Li and 25% Th", "family": "dipole layers between amorphous silica and largely crystalline hafnia", "design": {"dopant": "Th", "codopant": "Li", "share": 75}, "added_cations_1e14_per_cm2": {"Li": 5.44, "Th": 1.81}, "method": "Learned potentials made this structure. NEP89 quenched the two films, and PET-MAD relaxed them, and then, with every mass set to 25 u, melted the middle of the stack at 5000 K, held it at 3200 K for 4.5 ps, cooled it to 1400 K in 9 ps and then to 100 K, and relaxed it. r²SCAN at 500 eV (PAW, Γ point, dipole correction) then relaxed it for up to 12 steps, towards 0.12 eV/Å. Atoms tagged 0 stayed where the potentials put them, and those tagged 2 moved as one body. The undoped stacks' and crystalline oxides' values were calculated beforehand in the DFT code, with the same PAW files. A threshold shift is the vacuum step of a blank, which is the same stack with a layer of HfO₂, less this stack's.", "check_against_measurements": "This method missed its check: for six elements, differences between mean shifts were 0.32 V off, where 0.25 was allowed and predicting no change gives 0.44. That supports a large change's direction, and not its size. The other quantities are unchecked. No measured shift was compared for Li. No measured shift was compared for Th.", "limits": "There is no silicon channel, gate metal or fixed charge, and the layer was put at the interface by hand. The potentials have no explicit long-range electrostatics. PET-MAD's energies favour large dipoles more than r²SCAN's do, so it probably exaggerates differences between layers. The slab's free faces can set its gap. The melt's height is fixed by an assumed volume for each oxide, which the added thickness mostly repeats.", "note": "This is one small glass. Its step scatters from glass to glass by 0.6 to 1.2 V, depending on the layer, so only the mean of many is a prediction. A state's shares are as the DFT code divides it among the atoms, and another division would give other shares.", "zero_of_the_shifts": "The blank only adds HfO₂ to HfO₂, which should shift nothing, yet its vacuum step lies 0.26 ± 0.05 V from that of the stack with no layer, for an unknown cause. So the zero of these shifts is unsure by about that much, and those from the blank were mostly more negative than the measured ones.", "threshold_shift_of_all_cells_V": {"mean": -0.895, "standard_error": 0.072, "cells": 128, "mean_from_the_stack_with_no_layer": -0.631}, "r2SCAN": {"vacuum_step_hafnia_less_silica_eV": 0.824, "slab_gap_eV": 3.055, "highest_filled_state_shares": {"O": 0.95, "Si": 0.0, "Hf": 0.04, "Li": 0.0, "Th": 0.0}, "lowest_empty_state_shares": {"O": 0.59, "Si": 0.4, "Hf": 0.0, "Li": 0.01, "Th": 0.0}, "threshold_shift_V": -1.879, "largest_force_left_eV_per_angstrom": 0.195, "dopants": {"Li": {"effective_coordination_number": 3.34, "oxygen_bond_angstrom": 2.013, "share_of_its_oxygens_on_Si": 0.6, "share_of_its_oxygens_on_Hf": 0.6}, "Th": {"effective_coordination_number": 5.09, "oxygen_bond_angstrom": 2.289, "share_of_its_oxygens_on_Si": 0.5, "share_of_its_oxygens_on_Hf": 0.5}}, "Si_O_Si_bridges": 42, "oxygens_on_one_Si": 11, "O_O_bonds": 0}, "structure_from_the_learned_potentials": {"cell_angstrom": [10.5, 10.5, 28.0], "elements": "O Si O O O Si Si Si Si O O Si O O Si O O Si O O O Si O O O O O Si Si Si O O O O O Si O Si O Si O O O Si Si O O O Si Si O O Si O Si O O O O O O Si O O Si O O O O O O Si Hf O O Hf O Hf O Hf O O Hf O Hf O O O O O Hf Hf Hf O O Hf O O O Hf O Hf O Hf O O O O Hf Hf Hf Hf O Hf O O O Hf O O O O O Hf O Hf O O O O Hf O O O O Hf O O O O O Hf O O O Li O Li Li Li O Li Th O Li O Th O O", "tags": "000101101000011110101101111000110100010111000001100111101000011001010111222211211122221111112221221122221111221112222112212122111112211121222211111111111111111", "positions_angstrom": [[9.705, 2.914, 5.292], [5.353, 4.503, 6.703], [2.316, 9.972, 5.817], [6.244, 3.538, 10.537], [0.91, 6.389, 7.633], [8.682, 6.744, 11.772], [4.064, 9.374, 14.27], [0.956, 6.766, 6.033], [1.218, 7.488, 11.543], [6.154, 0.969, 7.898], [7.594, 1.298, 5.73], [10.492, 2.656, 8.442], [0.578, 3.699, 7.347], [6.152, 8.958, 9.218], [6.183, 1.986, 11.138], [1.268, 7.399, 9.869], [2.186, 10.216, 10.283], [9.18, 1.547, 6.069], [4.293, 7.757, 14.203], [6.654, 5.392, 6.324], [0.765, 4.261, 11.836], [2.358, 10.247, 11.974], [1.204, 1.643, 8.82], [1.76, 1.116, 12.485], [7.748, 7.029, 12.982], [5.757, 2.213, 12.631], [8.754, 5.104, 11.388], [7.882, 5.614, 7.329], [3.874, 9.891, 6.353], [2.011, 6.292, 8.818], [10.255, 7.077, 12.02], [6.211, 6.254, 9.905], [5.508, 2.968, 6.186], [2.325, 6.386, 11.97], [10.183, 0.298, 5.719], [0.75, 9.684, 6.282], [4.953, 0.424, 5.651], [7.001, 7.642, 9.382], [9.308, 1.839, 7.667], [2.249, 4.857, 11.395], [9.994, 0.229, 10.134], [3.292, 3.953, 12.145], [0.666, 5.363, 5.21], [6.073, 1.426, 6.333], [3.725, 6.947, 6.516], [9.153, 5.271, 6.484], [5.13, 4.514, 8.324], [2.261, 4.985, 9.734], [9.809, 3.904, 11.176], [10.303, 4.247, 6.026], [4.221, 5.457, 6.058], [10.005, 3.614, 9.608], [0.936, 0.125, 9.324], [9.384, 0.085, 12.675], [6.317, 4.703, 9.421], [3.804, 10.355, 7.917], [7.5, 1.062, 10.853], [2.442, 7.147, 5.58], [4.506, 8.368, 6.278], [0.769, 9.697, 7.915], [0.193, 8.203, 5.816], [9.324, 0.793, 14.203], [7.751, 1.097, 14.303], [7.91, 7.113, 7.979], [4.909, 0.551, 8.867], [1.485, 8.88, 12.287], [7.689, 4.542, 8.55], [4.911, 1.245, 10.266], [3.37, 6.848, 8.112], [3.785, 9.926, 12.711], [8.347, 7.63, 10.384], [9.073, 0.919, 11.338], [0.826, 6.476, 22.351], [0.818, 2.474, 20.783], [0.826, 5.0, 20.967], [4.324, 1.222, 22.364], [6.986, 1.221, 16.849], [2.622, 9.883, 17.195], [2.576, 5.326, 22.784], [0.692, 2.42, 18.566], [5.622, 4.746, 14.325], [6.045, 1.087, 19.101], [6.074, 3.886, 21.257], [6.076, 0.074, 22.79], [0.823, 1.219, 22.363], [7.822, 10.253, 20.969], [7.819, 3.706, 17.083], [2.579, 3.157, 19.02], [2.567, 8.909, 19.058], [2.47, 4.904, 14.96], [6.2, 4.972, 17.485], [4.44, 2.419, 18.622], [7.825, 6.475, 22.354], [4.321, 7.723, 20.776], [0.824, 10.254, 20.962], [9.498, 4.979, 17.526], [2.573, 2.516, 22.738], [7.82, 2.476, 20.778], [1.163, 0.769, 17.511], [9.725, 10.039, 17.317], [6.077, 7.765, 22.731], [7.824, 1.224, 22.362], [4.325, 10.25, 20.975], [2.574, 3.884, 21.262], [9.506, 3.623, 19.142], [9.369, 1.153, 18.455], [3.634, 2.022, 14.744], [7.795, 9.142, 17.222], [6.074, 9.137, 21.259], [9.574, 9.14, 21.248], [5.929, 10.154, 17.594], [4.132, 5.907, 14.912], [9.394, 2.469, 11.756], [4.325, 6.47, 22.359], [2.568, 7.768, 22.729], [9.567, 2.52, 22.74], [7.82, 7.725, 20.769], [0.82, 7.374, 18.58], [9.497, 6.342, 19.037], [9.576, 5.331, 22.781], [4.324, 4.999, 20.968], [4.639, 6.135, 16.799], [9.575, 7.771, 22.719], [4.25, 7.371, 18.658], [4.321, 2.472, 20.778], [2.573, 9.136, 21.254], [6.101, 3.699, 19.142], [0.511, 3.616, 17.039], [7.818, 6.233, 17.021], [6.106, 8.868, 19.164], [7.823, 7.588, 18.642], [9.576, 0.076, 22.779], [6.075, 5.324, 22.782], [9.627, 8.869, 19.038], [2.561, 6.334, 18.621], [7.689, 2.256, 18.563], [2.57, 0.074, 22.782], [6.066, 6.368, 18.938], [7.824, 5.003, 20.966], [0.827, 7.725, 20.765], [6.071, 2.517, 22.733], [9.573, 3.888, 21.262], [4.071, 0.802, 17.494], [0.835, 8.771, 17.015], [10.328, 2.015, 14.455], [9.811, 7.67, 8.941], [2.692, 9.639, 15.153], [0.849, 8.974, 14.945], [1.88, 5.042, 16.873], [7.114, 5.892, 14.15], [9.724, 10.088, 15.249], [7.18, 9.679, 14.419], [1.855, 2.842, 13.998], [4.955, 3.403, 16.923], [5.112, 4.015, 12.526], [5.37, 10.138, 14.933], [5.806, 2.11, 14.998], [4.4, 8.754, 17.199], [0.417, 6.23, 16.955]]}, "structure_after_r2SCAN": {"cell_angstrom": [10.5, 10.5, 28.0], "elements": "O Si O O O Si Si Si Si O O Si O O Si O O Si O O O Si O O O O O Si Si Si O O O O O Si O Si O Si O O O Si Si O O O Si Si O O Si O Si O O O O O O Si O O Si O O O O O O Si Hf O O Hf O Hf O Hf O O Hf O Hf O O O O O Hf Hf Hf O O Hf O O O Hf O Hf O Hf O O O O Hf Hf Hf Hf O Hf O O O Hf O O O O O Hf O Hf O O O O Hf O O O O Hf O O O O O Hf O O O Li O Li Li Li O Li Th O Li O Th O O", "tags": "000101101000011110101101111000110100010111000001100111101000011001010111222211211122221111112221221122221111221112222112212122111112211121222211111111111111111", "positions_angstrom": [[9.705, 2.914, 5.292], [5.353, 4.503, 6.703], [2.316, 9.972, 5.817], [6.221, 3.592, 10.525], [0.91, 6.389, 7.633], [8.515, 6.541, 11.841], [3.575, 8.854, 14.102], [0.956, 6.766, 6.033], [0.948, 7.413, 11.533], [6.154, 0.969, 7.898], [7.594, 1.298, 5.73], [10.492, 2.656, 8.442], [0.578, 3.699, 7.347], [6.163, 8.976, 9.219], [6.15, 2.03, 11.047], [1.084, 7.296, 9.865], [2.13, 10.145, 10.224], [9.18, 1.547, 6.069], [3.898, 7.271, 13.947], [6.654, 5.392, 6.324], [0.867, 4.067, 11.797], [2.095, 10.144, 11.908], [1.204, 1.643, 8.82], [1.424, 0.997, 12.355], [7.488, 6.664, 13.001], [5.724, 2.232, 12.532], [8.771, 4.938, 11.412], [7.882, 5.614, 7.329], [3.874, 9.891, 6.353], [2.011, 6.292, 8.818], [10.054, 6.955, 12.168], [6.144, 6.269, 9.858], [5.508, 2.968, 6.186], [2.076, 6.393, 12.04], [10.183, 0.298, 5.719], [0.75, 9.684, 6.282], [4.953, 0.424, 5.651], [6.977, 7.635, 9.402], [9.308, 1.839, 7.667], [2.276, 4.881, 11.47], [9.921, 0.224, 9.977], [3.552, 4.379, 12.264], [0.666, 5.363, 5.21], [6.073, 1.426, 6.333], [3.725, 6.947, 6.516], [9.153, 5.271, 6.484], [5.13, 4.514, 8.324], [2.331, 5.031, 9.789], [9.872, 3.784, 11.189], [10.303, 4.247, 6.026], [4.221, 5.457, 6.058], [9.999, 3.605, 9.598], [0.905, 0.122, 9.289], [9.049, -0.221, 12.342], [6.309, 4.728, 9.407], [3.804, 10.355, 7.917], [7.46, 1.173, 10.631], [2.442, 7.147, 5.58], [4.506, 8.368, 6.278], [0.769, 9.697, 7.915], [0.193, 8.203, 5.816], [8.668, 0.154, 13.908], [7.077, 0.277, 13.878], [7.91, 7.113, 7.979], [4.909, 0.551, 8.867], [1.085, 8.874, 12.122], [7.689, 4.542, 8.55], [4.852, 1.304, 10.225], [3.37, 6.848, 8.112], [3.474, 9.635, 12.615], [8.268, 7.492, 10.454], [8.985, 0.856, 11.177], [0.155, 5.802, 21.895], [0.146, 1.8, 20.327], [0.155, 4.325, 20.511], [3.653, 0.548, 21.908], [6.495, 0.524, 16.471], [1.945, 9.244, 16.848], [1.904, 4.651, 22.328], [0.05, 1.798, 18.123], [5.368, 4.4, 14.52], [5.397, 0.476, 18.656], [5.402, 3.211, 20.801], [5.405, -0.601, 22.334], [0.151, 0.544, 21.907], [7.151, 9.578, 20.513], [7.185, 3.059, 16.595], [1.918, 2.538, 18.59], [1.859, 8.237, 18.642], [1.901, 4.38, 14.632], [5.519, 4.352, 16.835], [3.793, 1.8, 18.221], [7.153, 5.8, 21.898], [3.649, 7.048, 20.32], [0.153, 9.58, 20.506], [8.858, 4.348, 17.033], [1.902, 1.841, 22.282], [7.148, 1.801, 20.322], [0.511, 0.198, 16.999], [9.029, 9.427, 16.93], [5.405, 7.091, 22.275], [7.152, 0.549, 21.906], [3.654, 9.576, 20.519], [1.903, 3.209, 20.806], [8.879, 3.0, 18.649], [8.754, 0.527, 18.09], [3.096, 1.477, 14.458], [7.117, 8.462, 16.716], [5.402, 8.463, 20.803], [8.902, 8.465, 20.792], [5.243, 9.528, 17.191], [3.592, 5.349, 14.402], [9.439, 2.334, 11.734], [3.653, 5.796, 21.903], [1.896, 7.094, 22.273], [8.895, 1.845, 22.284], [7.148, 7.051, 20.313], [0.127, 6.737, 18.141], [8.805, 5.682, 18.552], [8.904, 4.656, 22.325], [3.652, 4.324, 20.512], [3.817, 5.481, 16.391], [8.903, 7.096, 22.263], [3.573, 6.668, 18.202], [3.649, 1.797, 20.322], [1.901, 8.462, 20.798], [5.459, 3.088, 18.661], [-0.024, 2.996, 16.541], [7.217, 5.624, 16.454], [5.462, 8.212, 18.71], [7.135, 6.924, 18.164], [8.904, -0.599, 22.323], [5.403, 4.649, 22.326], [8.924, 8.226, 18.59], [1.841, 5.676, 18.219], [7.047, 1.654, 18.131], [1.898, -0.601, 22.326], [5.432, 5.72, 18.354], [7.152, 4.328, 20.51], [0.155, 7.05, 20.309], [5.4, 1.842, 22.277], [8.901, 3.213, 20.807], [3.367, 0.153, 17.177], [0.148, 8.174, 16.613], [9.551, 1.398, 14.385], [9.745, 7.571, 8.997], [2.101, 9.037, 14.809], [0.191, 8.335, 14.585], [1.37, 4.606, 16.557], [6.896, 5.81, 14.523], [9.033, 9.361, 14.841], [6.798, 8.981, 14.635], [1.148, 2.268, 14.28], [4.328, 2.698, 16.5], [5.377, 4.073, 12.565], [4.811, 9.581, 14.91], [5.281, 1.506, 14.696], [3.704, 8.106, 16.822], [-0.238, 5.616, 16.484]]}, "run_times": ["melt and quench of 2 cells with the learned potential PET-MAD, 64 runs (159 atoms): 2,558 to 6,768 s each on 4 vCPUs (AMD EPYC, Intel Xeon).", "r²SCAN relaxation, 128 runs (159 atoms): 116 to 1,027 s each on 16 vCPUs (AMD EPYC, Intel Xeon).", "HSE06 single point, 4 runs (159 atoms): 545 to 753 s each on 16 vCPUs (Intel Xeon)."]}